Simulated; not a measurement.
{"material": "amorphous SiO₂/largely crystalline HfO₂ with an oxide layer of 50% Mo and 50% Y", "family": "dipole layers between amorphous silica and largely crystalline hafnia", "design": {"dopant": "Y", "codopant": "Mo", "share": 50}, "added_cations_1e14_per_cm2": {"Mo": 3.63, "Y": 3.63}, "method": "Learned potentials made this structure. NEP89 quenched the two films, and PET-MAD relaxed them, and then, with every mass set to 25 u, melted the middle of the stack at 5000 K, held it at 3200 K for 4.5 ps, cooled it to 1400 K in 9 ps and then to 100 K, and relaxed it. r²SCAN at 500 eV (PAW, Γ point, dipole correction) then relaxed it for up to 12 steps, towards 0.12 eV/Å. Atoms tagged 0 stayed where the potentials put them, and those tagged 2 moved as one body. The undoped stacks' and crystalline oxides' values were calculated beforehand in the DFT code, with the same PAW files. A threshold shift is the vacuum step of a blank, which is the same stack with a layer of HfO₂, less this stack's.", "check_against_measurements": "This method missed its check: for six elements, differences between mean shifts were 0.32 V off, where 0.25 was allowed and predicting no change gives 0.44. That supports a large change's direction, and not its size. The other quantities are unchecked. No measured shift was compared for Mo. Measured with Y alone, in other stacks: −0.14 V for 0.1 nm of its oxide, and −0.22 V for 0.7 nm (Zheng et al., IEEE Transactions on Electron Devices, 2022).", "limits": "There is no silicon channel, gate metal or fixed charge, and the layer was put at the interface by hand. The potentials have no explicit long-range electrostatics. PET-MAD's energies favour large dipoles more than r²SCAN's do, so it probably exaggerates differences between layers. The slab's free faces can set its gap. The melt's height is fixed by an assumed volume for each oxide, which the added thickness mostly repeats.", "note": "This is one small glass. Its step scatters from glass to glass by 0.6 to 1.2 V, depending on the layer, so only the mean of many is a prediction. A state's shares are as the DFT code divides it among the atoms, and another division would give other shares.", "zero_of_the_shifts": "The blank only adds HfO₂ to HfO₂, which should shift nothing, yet its vacuum step lies 0.26 ± 0.05 V from that of the stack with no layer, for an unknown cause. So the zero of these shifts is unsure by about that much, and those from the blank were mostly more negative than the measured ones. This layer's mean shift is negative from the blank and positive from the stack with no layer, so the calculation doesn't show which way it moves a threshold.", "threshold_shift_of_all_cells_V": {"mean": -0.226, "standard_error": 0.074, "cells": 128, "mean_from_the_stack_with_no_layer": 0.039}, "r2SCAN": {"vacuum_step_hafnia_less_silica_eV": -0.773, "slab_gap_eV": 3.149, "highest_filled_state_shares": {"O": 0.95, "Si": 0.0, "Hf": 0.05, "Mo": 0.0, "Y": 0.0}, "lowest_empty_state_shares": {"O": 0.39, "Si": 0.0, "Hf": 0.03, "Mo": 0.57, "Y": 0.02}, "threshold_shift_V": -0.655, "largest_force_left_eV_per_angstrom": 0.09, "dopants": {"Mo": {"effective_coordination_number": 3.9, "oxygen_bond_angstrom": 1.771, "share_of_its_oxygens_on_Si": 0.06, "share_of_its_oxygens_on_Hf": 0.38}, "Y": {"effective_coordination_number": 4.52, "oxygen_bond_angstrom": 2.202, "share_of_its_oxygens_on_Si": 0.26, "share_of_its_oxygens_on_Hf": 0.37}}, "Si_O_Si_bridges": 45, "oxygens_on_one_Si": 6, "O_O_bonds": 0}, "structure_from_the_learned_potentials": {"cell_angstrom": [10.5, 10.5, 30.0], "elements": "O Si Si Si O O O Si O O O Si Si O Si O Si Si Si O Si O O Si O O O Si Si O O O O O Si O O Si O O Si O O O O Si O O Si O O O O Si O Si O O O Si Si O O Si O O O O O O O O O O O O O O O Hf O O O Hf O O O Hf O O Hf O Hf O O O O Hf O O O Hf O O Hf O O Hf Hf Hf O O O Hf O Hf O O O O O Hf Hf Hf Hf O O O Hf Hf O O Hf O O O Hf Hf Hf O Hf O O O Mo O Y O O Y Y O Mo O O O O O O O O O Y Mo O O O O Mo O", "tags": "00111100000110111001000110100110001110100111110011010100111110001101111012212111111212121221211121122221122121122121221212122111122212221121222111111111111111111111111111", "positions_angstrom": [[3.377, 3.662, 5.829], [4.443, 4.417, 6.812], [7.287, 6.749, 8.914], [4.05, 1.114, 12.05], [7.799, 6.997, 12.602], [7.646, 9.326, 13.914], [4.053, 10.207, 8.277], [3.452, 9.07, 7.274], [10.32, 10.194, 5.642], [0.429, 7.787, 6.925], [9.6, 4.135, 7.14], [4.338, 8.706, 12.38], [5.276, 0.373, 9.137], [0.727, 4.237, 5.185], [5.095, 3.942, 12.754], [5.905, 1.667, 8.44], [2.372, 7.126, 10.815], [1.226, 7.245, 8.274], [0.24, 4.218, 8.259], [3.851, 4.956, 12.913], [5.361, 7.169, 6.757], [0.87, 9.965, 8.097], [9.397, 2.346, 5.151], [7.396, 8.574, 12.564], [0.822, 1.266, 9.886], [4.699, 8.564, 6.37], [8.065, 2.679, 10.748], [9.644, 3.925, 5.553], [10.428, 0.563, 8.772], [3.394, 8.373, 11.084], [9.046, 10.479, 9.289], [4.219, 6.012, 6.69], [7.773, 5.666, 7.784], [6.551, 6.678, 5.765], [1.439, 2.258, 10.999], [1.746, 0.622, 14.594], [10.048, 3.808, 9.601], [0.819, 9.331, 6.597], [4.824, 3.883, 10.794], [2.749, 7.837, 8.112], [1.814, 3.294, 6.031], [8.31, 7.95, 9.16], [3.212, 5.913, 10.065], [4.134, 10.234, 12.894], [6.547, 4.607, 12.463], [3.042, 6.266, 13.465], [6.019, 4.172, 6.42], [0.948, 5.666, 8.37], [7.985, 9.425, 9.829], [6.48, 9.813, 9.417], [9.992, 1.498, 7.519], [5.878, 8.552, 11.973], [1.41, 1.772, 5.621], [3.542, 4.347, 9.89], [2.364, 9.515, 6.146], [7.235, 5.285, 6.275], [4.002, 7.609, 13.524], [2.242, 3.47, 10.252], [1.095, 7.589, 9.896], [9.411, 3.481, 11.064], [7.629, 5.616, 11.846], [4.112, 3.984, 8.337], [5.928, 7.349, 8.285], [10.37, 1.303, 5.937], [7.089, 5.808, 10.24], [0.16, 2.795, 11.856], [1.483, 3.366, 7.629], [8.252, 9.303, 11.396], [4.672, 0.853, 10.578], [9.067, 4.908, 11.737], [1.937, 6.571, 12.282], [8.346, 4.826, 5.158], [1.511, 9.163, 20.985], [3.277, 5.264, 23.031], [10.276, 0.013, 23.028], [5.862, 1.596, 16.235], [6.775, 7.791, 22.841], [8.555, 1.366, 21.202], [3.376, 1.339, 19.323], [3.232, 8.043, 20.744], [4.93, 6.568, 21.085], [10.336, 6.544, 19.241], [8.228, 2.157, 14.664], [10.276, 3.79, 24.417], [3.154, 6.644, 19.181], [8.525, 2.496, 24.788], [8.412, 3.745, 20.222], [1.526, 1.126, 23.311], [8.356, 3.833, 16.986], [5.025, 7.748, 24.796], [3.277, 3.788, 24.414], [10.403, 9.33, 19.086], [5.028, 1.125, 23.311], [1.634, 5.392, 17.395], [1.526, 6.67, 21.204], [3.379, 3.025, 16.258], [3.275, 2.537, 22.827], [8.629, 10.473, 19.194], [3.25, 9.368, 19.111], [1.53, 4.936, 24.848], [3.276, 0.01, 23.025], [8.526, 6.382, 23.328], [1.525, 2.496, 24.781], [1.514, 1.388, 21.105], [1.499, 5.38, 19.578], [8.526, 10.192, 24.845], [10.277, 5.266, 23.035], [6.754, 7.717, 20.75], [10.275, 9.045, 24.423], [1.616, 3.411, 17.274], [3.104, 4.04, 19.014], [5.026, 2.495, 24.783], [10.269, 2.541, 22.83], [4.87, 5.424, 19.199], [5.027, 4.935, 24.846], [10.218, 7.971, 20.677], [10.267, 7.792, 22.842], [8.523, 7.749, 24.803], [8.335, 9.086, 20.584], [6.775, 2.539, 22.828], [8.522, 6.689, 21.23], [8.526, 1.129, 23.313], [6.855, 2.531, 20.724], [5.028, 6.377, 23.324], [6.778, 3.788, 24.416], [4.971, 9.172, 21.14], [5.227, 3.828, 20.447], [4.998, 6.829, 17.359], [4.937, 0.009, 19.673], [3.276, 9.044, 24.42], [6.778, 5.264, 23.033], [1.527, 10.191, 24.842], [10.243, 2.72, 20.631], [5.025, 10.191, 24.842], [1.523, 7.749, 24.795], [8.528, 4.937, 24.849], [3.302, 2.787, 20.687], [1.527, 0.096, 19.496], [6.776, 9.043, 24.422], [1.499, 3.907, 21.014], [1.526, 6.378, 23.325], [6.777, 0.011, 23.028], [3.274, 7.789, 22.839], [5.925, 8.92, 15.97], [5.137, 3.182, 16.15], [6.749, 6.223, 19.291], [2.794, 7.093, 16.751], [2.525, 6.066, 14.939], [1.601, 1.153, 17.442], [8.648, 5.301, 18.628], [6.541, 3.347, 9.471], [7.852, 6.952, 16.978], [6.485, 7.986, 17.312], [2.487, 1.509, 11.938], [9.806, 0.179, 15.929], [5.574, 4.158, 17.578], [4.852, 2.319, 12.804], [1.65, 8.928, 16.399], [5.026, 1.398, 21.23], [5.47, 3.954, 14.585], [0.251, 3.802, 18.822], [8.937, 4.911, 14.469], [7.584, 0.123, 15.525], [9.095, 3.51, 15.398], [6.735, 1.072, 19.288], [7.869, 9.67, 17.527], [6.054, 8.763, 18.999], [0.378, 3.162, 15.759], [1.058, 0.078, 16.033], [10.194, 1.291, 19.23]]}, "structure_after_r2SCAN": {"cell_angstrom": [10.5, 10.5, 30.0], "elements": "O Si Si Si O O O Si O O O Si Si O Si O Si Si Si O Si O O Si O O O Si Si O O O O O Si O O Si O O Si O O O O Si O O Si O O O O Si O Si O O O Si Si O O Si O O O O O O O O O O O O O O O Hf O O O Hf O O O Hf O O Hf O Hf O O O O Hf O O O Hf O O Hf O O Hf Hf Hf O O O Hf O Hf O O O O O Hf Hf Hf Hf O O O Hf Hf O O Hf O O O Hf Hf Hf O Hf O O O Mo O Y O O Y Y O Mo O O O O O O O O O Y Mo O O O O Mo O", "tags": "00111100000110111001000110100110001110100111110011010100111110001101111012212111111212121221211121122221122121122121221212122111122212221121222111111111111111111111111111", "positions_angstrom": [[3.377, 3.662, 5.829], [4.443, 4.417, 6.812], [7.262, 6.711, 8.942], [4.043, 1.098, 12.013], [7.732, 6.986, 12.562], [7.199, 9.238, 13.911], [4.053, 10.207, 8.277], [3.452, 9.07, 7.274], [10.32, 10.194, 5.642], [0.429, 7.787, 6.925], [9.6, 4.135, 7.14], [4.226, 8.661, 12.335], [5.287, 0.38, 9.1], [0.727, 4.237, 5.185], [4.965, 3.949, 12.829], [5.881, 1.676, 8.384], [2.264, 7.12, 10.807], [1.226, 7.245, 8.274], [0.24, 4.218, 8.259], [3.701, 4.952, 12.877], [5.361, 7.169, 6.757], [0.87, 9.965, 8.097], [9.397, 2.346, 5.151], [7.194, 8.52, 12.522], [0.816, 1.293, 9.864], [4.699, 8.564, 6.37], [8.056, 2.643, 10.737], [9.644, 3.925, 5.553], [10.428, 0.563, 8.772], [3.227, 8.404, 11.076], [9.086, 10.421, 9.336], [4.219, 6.012, 6.69], [7.773, 5.666, 7.784], [6.551, 6.678, 5.765], [1.425, 2.269, 10.989], [1.342, 0.526, 14.627], [10.021, 3.853, 9.605], [0.819, 9.331, 6.597], [4.76, 3.901, 10.804], [2.749, 7.837, 8.112], [1.814, 3.294, 6.031], [8.276, 7.907, 9.259], [3.147, 5.932, 10.058], [4.141, 10.208, 12.844], [6.422, 4.616, 12.543], [2.884, 6.253, 13.445], [6.019, 4.172, 6.42], [0.948, 5.666, 8.37], [7.966, 9.414, 9.857], [6.5, 9.833, 9.347], [9.992, 1.498, 7.519], [5.723, 8.382, 11.825], [1.41, 1.772, 5.621], [3.505, 4.368, 9.884], [2.364, 9.515, 6.146], [7.235, 5.285, 6.275], [3.849, 7.589, 13.487], [2.208, 3.485, 10.239], [1.014, 7.6, 9.87], [9.384, 3.472, 11.057], [7.54, 5.571, 11.878], [4.112, 3.984, 8.337], [5.928, 7.349, 8.285], [10.37, 1.303, 5.937], [7.03, 5.734, 10.245], [0.146, 2.801, 11.842], [1.483, 3.366, 7.629], [8.088, 9.35, 11.449], [4.723, 0.882, 10.557], [8.976, 4.858, 11.776], [1.791, 6.549, 12.25], [8.346, 4.826, 5.158], [0.78, 9.014, 21.038], [2.527, 5.107, 23.08], [9.526, -0.144, 23.077], [5.307, 1.561, 16.264], [6.026, 7.635, 22.89], [7.818, 1.219, 21.246], [2.636, 1.191, 19.379], [2.491, 7.883, 20.791], [4.187, 6.416, 21.14], [9.61, 6.374, 19.284], [7.666, 2.08, 14.68], [9.527, 3.633, 24.466], [2.446, 6.481, 19.217], [7.775, 2.34, 24.837], [7.686, 3.582, 20.239], [0.776, 0.97, 23.36], [7.736, 3.802, 16.962], [4.275, 7.592, 24.845], [2.527, 3.632, 24.462], [9.664, 9.167, 19.156], [4.278, 0.969, 23.36], [0.972, 5.217, 17.375], [0.793, 6.511, 21.239], [2.832, 2.976, 16.258], [2.525, 2.381, 22.876], [7.897, 10.34, 19.264], [2.52, 9.21, 19.168], [0.78, 4.78, 24.896], [2.526, -0.146, 23.074], [7.776, 6.225, 23.377], [0.776, 2.339, 24.83], [0.766, 1.238, 21.145], [0.776, 5.227, 19.599], [7.777, 10.036, 24.894], [9.527, 5.109, 23.084], [6.029, 7.586, 20.801], [9.525, 8.889, 24.472], [1.028, 3.239, 17.34], [2.402, 3.874, 19.054], [4.276, 2.338, 24.832], [9.519, 2.385, 22.878], [4.168, 5.278, 19.292], [4.277, 4.779, 24.895], [9.481, 7.808, 20.727], [9.517, 7.636, 22.891], [7.774, 7.593, 24.852], [7.605, 8.932, 20.644], [6.025, 2.383, 22.877], [7.785, 6.531, 21.274], [7.776, 0.972, 23.362], [6.126, 2.385, 20.778], [4.278, 6.221, 23.373], [6.028, 3.632, 24.465], [4.246, 9.006, 21.172], [4.489, 3.681, 20.518], [4.332, 6.772, 17.387], [4.204, -0.136, 19.728], [2.526, 8.888, 24.469], [6.028, 5.108, 23.082], [0.778, 10.035, 24.89], [9.521, 2.571, 20.663], [4.275, 10.034, 24.891], [0.774, 7.593, 24.844], [7.778, 4.781, 24.898], [2.564, 2.627, 20.745], [0.787, -0.07, 19.542], [6.026, 8.887, 24.471], [0.776, 3.771, 21.061], [0.776, 6.222, 23.374], [6.027, -0.146, 23.077], [2.524, 7.632, 22.888], [5.338, 8.87, 15.958], [4.597, 3.144, 16.188], [6.013, 6.095, 19.368], [2.138, 6.938, 16.779], [2.308, 6.037, 14.897], [0.915, 0.984, 17.472], [7.898, 5.175, 18.679], [6.471, 3.292, 9.532], [7.18, 6.889, 17.08], [5.795, 7.919, 17.326], [2.478, 1.48, 11.893], [9.284, -0.01, 15.712], [4.979, 4.072, 17.665], [4.796, 2.314, 12.793], [1.079, 8.793, 16.37], [4.283, 1.244, 21.279], [5.119, 3.927, 14.659], [-0.405, 3.619, 18.846], [8.506, 4.804, 14.451], [7.04, 0.026, 15.517], [8.541, 3.422, 15.418], [5.991, 0.94, 19.35], [7.246, 9.644, 17.533], [5.402, 8.686, 19.019], [-0.219, 2.972, 15.815], [0.517, -0.052, 15.982], [9.463, 1.138, 19.263]]}, "run_times": ["melt and quench of 2 cells with the learned potential PET-MAD, 64 runs (170 atoms): 2,051 to 5,493 s each on 4 vCPUs (AMD EPYC, Intel Xeon).", "r²SCAN relaxation, 128 runs (170 atoms): 131 to 1,350 s each on 16 vCPUs (AMD EPYC, Intel Xeon).", "HSE06 single point, 4 runs (170 atoms): 487 to 845 s each on 16 vCPUs (AMD EPYC, Intel Xeon)."]}